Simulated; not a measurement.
{"material": "amorphous Sn₅₂Ga₂₈In₂₀ oxide", "nominal_atomic_percent": {"Ga": 10.14, "In": 7.25, "O": 63.77, "Sn": 18.84}, "how_its_cells_were_made": "The learned potential PET-MAD-S 1.6 cooled 6 melts of about 101 atoms (starting temperature 3300 to 3900 K) at 73 to 85 K/ps, with its pressure corrected to DFT's, to 45% of their starting temperature, and then to 300 K in a few ps. VASP, in r²SCAN+rVV10 without spin, then relaxed each glass's atoms and volume at 0 K. Springs kept the hot anions from pairing. So fast a quench leaves more disorder than a real glass has, and the composition may really crystallise or unmix.", "cell": "Number 6 of 6. One cell's values scatter about the glass's.", "atoms_in_the_cell": {"Ga": 11, "In": 7, "O": 65, "Sn": 19}, "structure": {"method": "A learned potential's quench, last relaxed in r²SCAN+rVV10 by our DFT code.", "cubic_cell_side_angstrom": 10.855, "positions_angstrom": {"Ga": [[0.65, 2.25, 1.1], [9.95, 1.31, 3.24], [0.24, 2.95, 5.93], [3.43, 7.17, 4.15], [10.27, 3.44, 9.19], [1.65, 7.93, 0.82], [8.23, 1.53, 6.12], [9.05, 0.53, 0.35], [2.51, 10.76, 0.18], [7.08, 2.7, 10.09], [1.9, 5.02, 2.12]], "In": [[2.46, 0.43, 6.08], [1.17, 5.4, 7.52], [3.79, 5.28, 10.11], [2.44, 2.09, 8.84], [3.22, 3.89, 4.79], [7.47, 10.19, 3.57], [6.26, 2.68, 4.21]], "O": [[0.66, 0.64, 2.57], [1.83, 8.07, 4.39], [9.77, 8.33, 5.25], [7.62, 3.83, 3.0], [1.27, 0.66, 7.9], [8.29, 4.2, 0.03], [6.36, 1.5, 5.99], [8.59, 6.19, 1.86], [8.81, 10.2, 1.83], [8.06, 3.43, 5.57], [8.67, 0.73, 4.43], [5.43, 9.73, 1.04], [7.29, 3.26, 8.23], [7.4, 8.28, 2.84], [0.28, 7.21, 7.56], [4.59, 4.29, 8.35], [4.95, 6.8, 5.21], [5.91, 6.16, 2.55], [9.61, 5.01, 8.52], [3.75, 1.57, 7.27], [10.69, 4.9, 2.66], [1.28, 1.14, 10.61], [2.52, 9.01, 7.06], [8.12, 5.93, 5.04], [5.92, 0.61, 3.31], [1.92, 2.47, 5.47], [3.05, 10.64, 4.08], [3.65, 10.19, 9.68], [6.79, 6.04, 7.5], [9.67, 1.93, 1.48], [7.25, 8.08, 0.2], [5.52, 1.69, 9.29], [7.29, 0.95, 10.85], [6.24, 9.38, 8.83], [3.68, 5.01, 1.31], [0.95, 3.42, 8.06], [3.59, 7.6, 0.14], [5.18, 3.95, 5.81], [10.34, 2.79, 4.2], [2.47, 9.54, 1.61], [3.83, 0.94, 1.16], [0.71, 10.39, 5.19], [3.17, 3.22, 10.33], [6.95, 8.86, 5.35], [0.13, 8.48, 2.02], [1.18, 6.16, 0.87], [1.33, 8.74, 10.0], [0.23, 3.81, 10.81], [4.44, 3.0, 3.31], [4.75, 7.29, 8.29], [8.31, 0.04, 7.3], [10.41, 4.74, 5.92], [5.87, 3.33, 0.66], [2.67, 5.58, 3.67], [2.85, 5.46, 6.28], [8.49, 7.88, 8.26], [10.43, 9.52, 7.53], [1.94, 3.13, 2.08], [4.5, 8.32, 3.03], [9.8, 7.17, 10.68], [9.87, 2.0, 6.9], [2.39, 6.33, 8.98], [9.47, 1.85, 9.59], [5.85, 6.08, 10.61], [9.73, 10.12, 9.96]], "Sn": [[3.07, 8.3, 8.9], [8.51, 9.04, 6.59], [1.24, 9.78, 3.31], [3.92, 2.98, 1.34], [8.3, 4.77, 7.06], [6.68, 7.45, 9.14], [5.37, 7.67, 1.2], [8.93, 8.21, 1.43], [4.75, 5.71, 6.96], [6.95, 4.89, 1.36], [10.07, 5.32, 0.76], [5.69, 10.72, 10.11], [6.71, 7.1, 4.28], [9.29, 4.51, 4.07], [0.75, 8.55, 6.1], [10.35, 8.28, 9.14], [5.45, 2.59, 7.46], [4.35, 10.45, 2.63], [10.17, 0.51, 8.29]]}}, "density": {"method": "The volume that VASP's r²SCAN+rVV10 gave after the learned potential's quench.", "known_error": "It was 4% from the measured density (root mean square) in 45 oxide glasses and dense films.", "g_per_cm3": 6.32}, "thermal_conductivity": {"method": "Calculated by the harmonic theory of Allen and Feldman, in r²SCAN+rVV10 without spin, by our plane-wave PAW DFT code. That relaxed the cell's atoms again at its volume, to 0.003 eV/Å, and found its force constants by perturbation theory, at 500 eV and Γ. They were interpolated to 4×4×4 wavevectors, with the long-ranged forces of the Born charges. A mode's diffusivity sums its couplings to the others by the heat flux, and we gave that sum's delta function a Gaussian's standard deviation of 1.1 meV, which is four spacings of the lower half of the modes. The modes have Bose–Einstein statistics, and the structure is frozen at every temperature. Anharmonicity, the long free paths of sound waves, any electrons' heat and a film's interfaces are left out.", "known_error": "It usually reads low, and it failed its check on films. For about 55 bulk oxide glasses at room temperature, it gave a median 0.8 of the measured value, and 0.65 to 1.1 for eight in ten. About a quarter of those were measured as diffusivities, which we multiplied by our own heat capacities. For 19 oxide and nitride films the median was 0.8 too, but that range was 0.5 to 1.6, and it predicted the changes between one laboratory's films no better than assuming none. In–Zn and In–Ga–Zn oxides read 0.45 to 0.75, and no oxide of Hf or Zr could be checked. Other temperatures are nearly unchecked, and the cold values can be much lower still, as Si₃N₄'s was at 100 K.", "at_300_k_w_per_m_k": 0.793, "along_x_y_and_z_at_300_k_w_per_m_k": [0.791, 0.771, 0.817], "by_temperature_w_per_m_k": {"100 K": 0.428, "150 K": 0.572, "200 K": 0.672, "250 K": 0.743, "300 K": 0.793, "400 K": 0.855, "500 K": 0.889, "600 K": 0.909}}, "dielectric_response": {"method": "Perturbation theory in r²SCAN+rVV10 by our DFT code, on a shifted 2×2×2 mesh, with the ions' part from the harmonic modes at Γ. One soft mode can dominate that part in a cell.", "known_error": "These weren't themselves checked against measurements. In 356 oxide cells both constants were a median 2% above those of a method in VASP, whose static constant erred by about 25% against measured oxides. That one was 1.6 to 1.8 times too high for five of nine films with much La or Zr, and only 0.4 to 0.6 of the four highest measured constants, those of Nb₂O₅, SrTa₂O₆, LaLuO₃ and a bismuth borate.", "electronic_dielectric_constant": 4.17, "static_dielectric_constant": 13.6, "mean_born_charges_e": {"Ga": 3.07, "In": 3.32, "O": -2.07, "Sn": 4.08}}, "run_times": ["r²SCAN+rVV10 relaxation, perturbation theory with a field and Allen–Feldman sums in our DFT code (102 atoms): 663 s on 16 vCPUs (AMD EPYC)."]}